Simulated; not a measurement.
{"formula": "FeNi8Pd3", "space_group": "Pm", "property": "magnetic ground state among collinear orders", "method": {"name": "r²SCAN", "program": "dft", "known_error": "On metals of V to Ni other than oxides and halides in our tests, it told rightly whether a magnet has a net moment or is an antiferromagnet in 82 of 96, made strong magnets' net moments 14% too large on average, and gave moments to 13 of 22 that have no magnetic order. Its competing phases and elements may have used any of our builds. Put on one zero, their energies agreed within 0.13 meV per atom in nine of ten, but about one magnetic run in fifty ended in another state."}, "notes": ["The moments are spins alone, and a site's is that within a sphere whose radius is about 0.4 of its atom's shortest bond.", "A label such as Ni1 counts that element's sites, in the structure's order.", "Moments that are too large can reverse the polarisation's sign, as they do in iron.", "r²SCAN puts the magnetic metals Cr, Fe and Co too low in energy beside many of their compounds, so one that has been made can seem unstable, most of all where that element is among its competing phases.", "In our tests r²SCAN made most magnetic metals' net moments too large, a few by over half. A weak moment can be several times too large, and even a large one may not be real."], "caution": "Some of these results are doubtful; see the notes after them.", "structure": {"cell": {"a": 6.208, "b": 2.625, "c": 8.766, "beta": 90.29}, "sites": [["Fe", "1a", 0, 0, 0], ["Ni", "1a", 0.0136, 0, 0.2903], ["Ni", "1a", 0.438, 0, 0.3333], ["Ni", "1a", 0.4722, 0, 0.9428], ["Ni", "1a", 0.929, 0, 0.6198], ["Ni", "1b", 0.1964, 0.5, 0.4822], ["Ni", "1b", 0.2713, 0.5, 0.1289], ["Ni", "1b", 0.7504, 0.5, 0.4316], ["Ni", "1b", 0.7632, 0.5, 0.8319], ["Pd", "1a", 0.5142, 0, 0.6288], ["Pd", "1b", 0.1917, 0.5, 0.7876], ["Pd", "1b", 0.6999, 0.5, 0.1424]], "relaxed_in": "r²SCAN", "starting_structure": "a calculated one from the Alexandria database"}, "values": {"magnetic_order": "ferromagnetic", "kind_of_order_is_decided_in_this_method": true, "net_moment_μB_per_formula_unit": 9.96, "magnetisation_T": 0.81, "site_moments_μB": {"Fe": 3.22, "Ni1": 0.82, "Ni2": 0.82, "Ni3": 0.87, "Ni4": 0.83, "Ni5": 0.83, "Ni6": 0.82, "Ni7": 0.88, "Ni8": 0.85, "Pd1": 0.19, "Pd2": 0.26, "Pd3": 0.27}, "spin_polarisation_at_fermi_level_percent": -70, "list_of_orders": [{"order": "parallel spins", "energy_meV_per_magnetic_atom": 0}, {"order": "spins opposed in none of the Fe–Fe pairs at 2.62 Å, none at 6.21 Å and all at 8.77 Å", "energy_meV_per_magnetic_atom": 16.9}, {"order": "spins opposed in none of the Fe–Fe pairs at 2.62 Å, all at 6.21 Å and none at 8.77 Å", "energy_meV_per_magnetic_atom": 29}, {"order": "spins opposed in none of the Fe–Fe pairs at 2.62 Å, all at 6.21 Å and all at 8.77 Å", "energy_meV_per_magnetic_atom": 40}, {"order": "spins opposed in all of the Fe–Fe pairs at 2.62 Å, none at 6.21 Å and none at 8.77 Å", "energy_meV_per_magnetic_atom": 93}]}, "ground_state": {"method": "r²SCAN", "program": "dft", "energy_above_hull_meV_per_atom": 100}, "notes_on_the_results": {"notes": ["By their coarse meshes of k-points, the list's energies can be several meV off.", "The polarisation is averaged over about 0.1 eV, and is negative since it favours the minority spin.", "This is the lowest state found from 13 collinear starts. The list's distances and energies, per Fe or Ni atom, are from rougher runs with fewer k-points, on the structure relaxed from parallel spins. With the two compared states relaxed and with the full k-points, the best other state lies 17.2 meV per Fe or Ni atom higher. The list leaves out further states, from +45 up."]}}